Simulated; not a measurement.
{"formula": "SrSi2", "space_group": "I4_1/amd", "property": "surface energy and work function", "of": {"face": "(1 1 2)", "termination": "Si, with Sr at 0.48 Å beneath it as cut"}, "method": {"name": "r²SCAN on a slab", "program": "dft", "known_error": "In our r²SCAN tests, work functions were 0.2 eV too low on average and up to 0.7 (37 faces of 16 crystals), and five elements' mean surface energies within 21% of measurement; compounds' are untested."}, "notes": ["The surface stress is rough: in our test on one face of a metal, it went from 0.8 to 1.9 N/m with the mesh and the thickness.", "The cut breaks 25.1 Sr–Si (3.20 to 3.35 Å) and 4.2 Si–Si (2.50 Å) bonds per nm², for the two new faces together.", "The slab is bare and stoichiometric. A learned potential (PET-OMat) chose its cut and starting positions, from which r²SCAN relaxed it. A reconstruction may have been missed, and no other thickness was tried.", "The remaining notes are on the crystal's structure and ground state.", "The measured crystal that matches it was made under high pressure, and may be only metastable at normal pressure.", "A real form can lie above another if it is made at high pressure or temperature. DFT can also misrank two forms, as r²SCAN puts rutile above anatase, and hcp Co above bcc."], "caution": "The crystal's structure or ground state is in some doubt; see the notes after the results.", "values": {"surface_energy_J_per_m2": 0.62, "work_function_eV": 3.58, "tensile_surface_stress_averaged_over_directions_N_per_m": 1.1, "outer_atoms_move_out_from_slab_middle_A": {"Si": -0.06}}, "structure": {"origin_choice": 2, "cell": {"a": 4.446, "c": 13.826}, "sites": [["Sr", "4a", 0, 0.75, 0.125], ["Si", "8e", 0, 0.25, 0.291]], "relaxed_in": "r²SCAN", "starting_structure": "a measured one from the Crystallography Open Database", "slab": {"atoms": 30, "thickness_A": 14.3, "surface_cell": {"a": 6.29, "b": 7.59, "gamma": 90.0}}}, "ground_state": {"method": "r²SCAN", "program": "dft", "energy_above_hull_meV_per_atom": 11, "magnetic_order": "none"}, "notes_on_the_results": {"notes": ["The remaining notes are on the crystal's structure and ground state.", "The crystal lies 11 meV per atom above another structure of this formula, a measured one (COD 1542132) in space group P4_132."]}, "run_times": {"this_property": ["The learned potential PET-OMat, first guess at the structure, which DFT may not use (6 atoms): 8 s on 4 vCPUs (AMD EPYC).", "The learned potential PET-OMat, screening and relaxations of candidate slabs, 3 runs (at most 112 atoms): from 28 s (1 face) to 2.5 min (12 faces) on 16 vCPUs (AMD EPYC), summing to 3.6 min.", "r²SCAN relaxation in a fixed cell, 3 runs (cell with vacuum): from 12 s (12 atoms, 81 k-points, 5 steps) to 29 s (30 atoms, 30 k-points, 6 steps) on 16 vCPUs (AMD EPYC), summing to 67 s.", "r²SCAN single point, 3 runs (cell with vacuum): from 21 s (12 atoms, 169 k-points) to 40 s (24 atoms, 104 k-points) on 16 vCPUs (AMD EPYC), summing to 95 s.", "r²SCAN single point, 3 runs (6 atoms): from 38 s (1,690 k-points) to 66 s (1,664 k-points) on 4 vCPUs (AMD EPYC), summing to 2.8 min.", "Together these used 1.9 vCPU-hours.", "These runs were for 3 cuts of its faces together."]}}